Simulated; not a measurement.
{"formula": "Mn2AsP", "space_group": "Pmma", "property": "optical response and colour of a metal", "method": {"name": "r²SCAN", "program": "dft", "known_error": "In our tests on 21 metals, its reflectance near 633 nm missed the measured one by 4 percentage points in the median, but by 19 to 28 in copper, TiN and AuAl₂, and in an earlier test by 38 in VN."}, "notes": ["The spectrum is that of independent particles, without local fields or spin–orbit coupling. The free electrons' damping isn't calculated, but taken as 0.1 eV. The transitions between bands are smeared by 0.1 eV, and their lifetimes, which would smooth peaks and dips, are left out.", "A reflectance is a flat surface's at normal incidence, and the colour is that of its mirror reflection in daylight. They and ε are means over polarisations. The film is free-standing and has that mean ε, and the sunlight is AM1.5G. The sphere is far smaller than the wavelength, and a value for a range is a mean over photon energy.", "These are the figures of the magnetic order that is given, and can change much with that order. The plasma energy and colour can be far off if the moments are false.", "The lowest plasmon is taken as the first energy at which ε₁ rises through zero with an ε₂ under 2, or under 5 if that zero is sharp. The strongest peak of energy loss can lie far higher. Over 8 eV ε₁ often grazes zero, so the plasmon can be many eV wide, and another zero could have counted. Its energy hasn't been tested against measurement.", "The remaining notes are on the crystal's structure and ground state.", "r²SCAN can give a metal moments that are too large, or that the real one lacks, and can choose the wrong order.", "r²SCAN's large moments on Mn made several metals' volumes over 5% too large in our tests."], "caution": "The crystal's structure or ground state is in some doubt; see the notes after the results.", "structure": {"cell": {"a": 5.591, "b": 3.646, "c": 6.326}, "sites": [["Mn", "2a", 0, 0, 0], ["Mn", "2d", 0, 0.5, 0.5], ["As", "2e", 0.25, 0, 0.3334], ["P", "2f", 0.25, 0.5, 0.8324]], "relaxed_in": "r²SCAN", "starting_structure": "a calculated one from the Materials Project"}, "values": {"unscreened_plasma_energy_of_free_electrons_eV": 5.21, "least_unscreened_plasma_energy_over_polarisations_eV": 4.93, "polarisation_of_plasmon_and_onset": "along a", "lowest_plasmon_eV": 19.68, "interband_onset_eV": null, "reflectance_percent": {"450 nm": 40, "550 nm": 53, "633 nm": 57, "650 nm": 58}, "permittivity_at_633_nm": {"ε1": -5.3, "ε2": 14}, "interband_ε2": {"0.5 eV": 67, "0.75 eV": 56, "1 eV": 27, "1.25 eV": 20, "1.5 eV": 16, "2 eV": 13, "3 eV": 11, "5 eV": 9.2}, "plasmonic_quality_−ε1/ε2_at_633_nm": 0.38, "colour_CIELAB": {"L*": 77, "a*": 2, "b*": 12, "C*": 12}, "sunlight_absorbed_by_an_opaque_piece_percent": 39, "daylight_through_a_10_nm_film_percent": 36, "width_of_hyperbolic_range_eV": 0.0, "absorption_of_a_small_sphere_in_water_um2_per_um3": {"400 to 700 nm": 22, "700 to 1350 nm": 6.1}, "mean_interband_ε2_from_800_to_2500_nm": 35}, "ground_state": {"method": "r²SCAN", "program": "dft", "energy_above_hull_meV_per_atom": 38, "magnetic_order": "ferromagnetic"}, "notes_on_the_results": {"notes": ["The free electrons' plasma energy is 5.21 eV (5.7 along a, 4.9 along b and 4.9 along c). The plasmon is given for light polarised along a, where the crystal conducts best. That polarisation's ε₁ first rises through zero at 2.55 eV, but with an ε₂ of 7.5 that is too damped to count as a plasmon. The lowest zero that is sharp, or has little loss, is the plasmon at 19.68 eV.", "For light polarised along a, the ε₂ of the transitions between bands is already over 1 at 0.3 eV, the lowest energy that is looked at, so no onset is given. A clear window, in which it stays under 1 just above the plasmon, is looked for only where the plasmon lies under 5 eV.", "At 633 nm, depending on the polarisation, it reflects 60% along a, 55% along b and 56% along c, a contrast of 5 points.", "The absorption of a small sphere of it in water has no strong, clear peak between 0.5 and 5 eV, but rises to 52 μm² per μm³ by 5 eV. The sphere's plasmon needs ε₁ near −3.5 and a small ε₂.", "From 2.98 eV to 3.52 eV, ε₁ is negative for one polarisation and positive for another, and that is the widest of several such stretches. But to count as hyperbolic it has to be larger in size than ε₂ in both, and no such range is 0.05 eV wide. Within that stretch it comes nearest at 3.38 eV, where ε is −1.2 + 8.6i along a, 1.1 + 8.3i along b and 1.2 + 8.4i along c.", "The remaining notes are on the crystal's structure and ground state.", "The crystal's relaxation moved far from the starting structure.", "The crystal's relaxation began in space group Pmc2_1 with 8 atoms in the primitive cell, and ended within 0.03 Å of the higher symmetry of space group Pmma.", "Another structure of this formula, one from OQMD in space group P-6m2, lies 20 meV per atom below the crystal."]}, "run_times": {"this_property": ["r²SCAN single point with independent-particle optics (8 atoms, 672 k-points, 168-point k-mesh for the optics, 118 bands, k·p interpolation between the k-points, spin-polarised): 41 s on 16 vCPUs (AMD EPYC)."]}}